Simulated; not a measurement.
{"material": "amorphous SiO₂/largely crystalline HfO₂ with an oxide layer of 75% Tc and 25% Ge", "family": "dipole layers between amorphous silica and largely crystalline hafnia", "design": {"dopant": "Ge", "codopant": "Tc", "share": 75}, "added_cations_1e14_per_cm2": {"Ge": 1.81, "Tc": 5.44}, "method": "Learned potentials made this structure. NEP89 quenched the two films, and PET-MAD relaxed them, and then, with every mass set to 25 u, melted the middle of the stack at 5000 K, held it at 3200 K for 4.5 ps, cooled it to 1400 K in 9 ps and then to 100 K, and relaxed it. r²SCAN at 500 eV (PAW, Γ point, dipole correction) then relaxed it for up to 12 steps, towards 0.12 eV/Å. Atoms tagged 0 stayed where the potentials put them, and those tagged 2 moved as one body. The undoped stacks' and crystalline oxides' values were calculated beforehand in the DFT code, with the same PAW files. A threshold shift is the vacuum step of a blank, which is the same stack with a layer of HfO₂, less this stack's. In trials with Tc alone, no chain of bonds joined the silica to the hafnia in 8 of 11 cells. The shift of such a cell is that of two separate faces with the oxide between them, and not of a bonded gate stack.", "check_against_measurements": "This method missed its check: for six elements, differences between mean shifts were 0.32 V off, where 0.25 was allowed and predicting no change gives 0.44. That supports a large change's direction, and not its size. The other quantities are unchecked. No measured shift was compared for Ge. No measured shift was compared for Tc.", "limits": "There is no silicon channel, gate metal or fixed charge, and the layer was put at the interface by hand. The potentials have no explicit long-range electrostatics. PET-MAD's energies favour large dipoles more than r²SCAN's do, so it probably exaggerates differences between layers. The slab's free faces can set its gap. The melt's height is fixed by an assumed volume for each oxide, which the added thickness mostly repeats.", "note": "This is one small glass. Its step scatters from glass to glass by 0.6 to 1.2 V, depending on the layer, so only the mean of many is a prediction. A state's shares are as the DFT code divides it among the atoms, and another division would give other shares.", "zero_of_the_shifts": "The blank only adds HfO₂ to HfO₂, which should shift nothing, yet its vacuum step lies 0.26 ± 0.05 V from that of the stack with no layer, for an unknown cause. So the zero of these shifts is unsure by about that much, and those from the blank were mostly more negative than the measured ones.", "r2SCAN": {"vacuum_step_hafnia_less_silica_eV": -1.765, "slab_gap_eV": 1.298, "highest_filled_state_shares": {"O": 0.94, "Si": 0.0, "Hf": 0.05, "Ge": 0.0, "Tc": 0.0}, "lowest_empty_state_shares": {"O": 0.46, "Si": 0.0, "Hf": 0.03, "Ge": 0.0, "Tc": 0.51}, "threshold_shift_V": 0.09, "largest_force_left_eV_per_angstrom": 0.579, "dopants": {"Ge": {"effective_coordination_number": 4.37, "oxygen_bond_angstrom": 1.796, "share_of_its_oxygens_on_Si": 0.0, "share_of_its_oxygens_on_Hf": 1.0}, "Tc": {"effective_coordination_number": 3.98, "oxygen_bond_angstrom": 1.723, "share_of_its_oxygens_on_Si": 0.04, "share_of_its_oxygens_on_Hf": 0.44}}, "Si_O_Si_bridges": 47, "oxygens_on_one_Si": 2, "O_O_bonds": 0}, "structure_from_the_learned_potentials": {"cell_angstrom": [10.5, 10.5, 32.0], "elements": "O O O Si O O O Si Si Si O O O O Si O O O O O O O O O O Si Si O O O Si Si O Si O O Si O O O Si Si Si O Si O O Si O O O O O O O O Si O Si O O Si Si O Si O Si Si O Si O O O Hf O O Hf O O Hf O O O Hf O O Hf Hf Hf O O Hf Hf O O O Hf Hf O O O O O O O Hf O Hf Hf Hf O O O O O O O Hf O O Hf O O Hf O Hf O O O Hf Hf O Hf O O O O O O O O Hf Hf O O O O O O O Ge Tc O Ge O Tc Tc O O O O O O O O O O O O Tc O O O O Tc O Tc", "tags": "100111011010110110000010100110101110001000001010011100100010110000110111221221111112122221112211212222122111121212221111221121111111212112222121111111111111111111111111111111111", "positions_angstrom": [[8.407, 10.189, 12.121], [8.244, 7.063, 5.331], [1.873, 1.411, 7.15], [3.4, 3.749, 12.262], [3.342, 5.346, 12.59], [2.484, 6.321, 10.308], [1.326, 9.439, 7.419], [6.749, 6.124, 10.919], [9.864, 2.715, 9.75], [7.905, 9.722, 8.626], [7.286, 2.184, 12.363], [9.821, 8.393, 6.609], [7.361, 7.533, 11.531], [2.128, 2.859, 12.778], [4.308, 3.884, 6.539], [1.195, 0.654, 11.431], [5.86, 3.139, 10.215], [9.495, 9.501, 8.956], [7.973, 9.884, 5.416], [5.726, 4.216, 5.816], [7.394, 2.097, 5.683], [3.8, 10.243, 7.644], [9.938, 1.888, 12.797], [7.485, 3.846, 7.733], [7.416, 5.936, 9.459], [7.238, 3.66, 6.12], [0.405, 1.994, 6.899], [0.631, 2.986, 10.696], [6.997, 4.82, 11.894], [1.698, 5.361, 7.886], [4.466, 9.157, 12.728], [2.68, 9.256, 8.267], [3.367, 3.769, 10.625], [2.155, 9.89, 11.42], [8.869, 1.634, 10.418], [7.784, 0.582, 7.746], [1.443, 4.853, 6.356], [3.001, 4.612, 5.845], [4.893, 3.211, 12.657], [8.394, 4.509, 5.341], [8.338, 4.94, 8.59], [3.43, 1.327, 7.54], [1.965, 6.646, 8.825], [0.536, 7.417, 8.882], [7.252, 9.18, 11.518], [4.382, 4.26, 8.143], [9.251, 4.192, 9.649], [0.031, 8.687, 8.012], [7.431, 8.528, 7.588], [2.368, 9.499, 9.863], [1.604, 1.854, 16.307], [5.984, 9.53, 12.426], [0.649, 3.451, 6.263], [0.347, 5.81, 5.552], [7.037, 9.649, 9.968], [4.195, 2.248, 6.452], [9.213, 5.822, 5.867], [9.158, 5.789, 7.494], [6.28, 3.331, 11.804], [9.852, 1.128, 6.019], [3.939, 7.842, 11.964], [0.889, 2.111, 12.035], [8.248, 0.815, 6.192], [3.086, 7.684, 8.207], [8.273, 8.459, 6.172], [10.147, 2.132, 8.295], [3.699, 6.378, 11.378], [4.406, 3.314, 9.488], [3.798, 1.894, 9.012], [8.616, 1.316, 11.994], [3.562, 10.338, 12.086], [5.141, 6.098, 10.663], [9.244, 1.045, 24.393], [5.321, 9.881, 25.094], [3.222, 8.179, 18.59], [4.047, 2.739, 26.292], [5.52, 6.202, 24.781], [6.336, 2.23, 18.364], [9.578, 7.971, 23.854], [4.564, 4.324, 22.116], [10.107, 9.101, 14.681], [9.006, 3.752, 23.989], [4.177, 1.676, 20.71], [2.94, 7.764, 26.038], [1.763, 1.362, 21.52], [1.152, 4.415, 24.598], [5.414, 2.668, 24.751], [7.874, 1.002, 25.929], [0.483, 6.411, 24.581], [8.389, 6.34, 21.084], [8.681, 8.728, 19.253], [5.491, 0.751, 21.867], [2.7, 4.418, 25.901], [3.501, 9.719, 26.486], [1.793, 9.403, 22.954], [0.033, 6.067, 19.505], [0.082, 2.613, 24.858], [10.44, 8.003, 19.055], [6.12, 8.15, 25.583], [6.969, 5.989, 26.279], [3.906, 4.322, 24.256], [6.435, 4.387, 24.374], [5.253, 7.37, 20.105], [8.834, 9.523, 25.892], [1.246, 8.359, 25.128], [3.374, 7.968, 22.388], [8.779, 3.613, 18.006], [3.953, 8.191, 16.056], [1.257, 5.59, 21.285], [8.095, 7.623, 25.453], [4.173, 0.949, 15.908], [9.243, 2.672, 26.411], [10.103, 10.303, 22.219], [1.569, 2.748, 26.463], [1.671, 6.173, 26.342], [1.224, 0.756, 24.923], [5.052, 9.44, 22.768], [3.823, 6.095, 19.081], [2.191, 9.138, 15.948], [7.364, 0.956, 21.315], [10.332, 9.852, 24.33], [3.974, 7.792, 24.38], [7.257, 6.897, 23.704], [6.508, 6.976, 21.579], [6.258, 0.059, 26.669], [8.718, 10.215, 20.638], [0.721, 4.887, 16.764], [2.523, 4.024, 21.678], [5.256, 9.156, 17.368], [0.222, 4.217, 18.596], [8.606, 4.477, 22.053], [1.932, 6.615, 23.061], [8.006, 4.315, 25.777], [3.005, 9.493, 20.836], [6.537, 0.94, 24.365], [2.822, 6.794, 20.76], [5.407, 2.621, 22.71], [6.768, 2.754, 26.259], [9.399, 6.048, 25.789], [3.924, 0.942, 24.415], [4.125, 6.03, 26.3], [2.945, 2.947, 19.774], [2.8, 1.138, 26.062], [7.944, 8.671, 21.816], [3.113, 6.446, 16.877], [6.623, 4.849, 21.636], [0.467, 10.007, 19.817], [4.236, 8.931, 14.287], [1.591, 0.226, 14.124], [1.147, 2.55, 19.053], [1.363, 6.433, 16.317], [4.398, 9.485, 18.904], [1.54, 7.083, 14.684], [9.324, 7.497, 22.094], [3.444, 3.499, 15.069], [1.233, 9.094, 14.356], [7.925, 2.073, 17.852], [5.512, 6.865, 15.381], [3.517, 0.359, 18.56], [1.469, 8.77, 12.475], [5.616, 5.756, 17.927], [3.686, 3.029, 17.842], [8.739, 0.919, 18.877], [10.006, 3.962, 20.823], [7.938, 1.536, 16.268], [6.34, 4.153, 15.736], [5.602, 9.983, 20.047], [10.07, 5.816, 22.728], [2.14, 4.897, 19.238], [6.4, 5.707, 16.368], [4.49, 4.476, 20.094], [8.009, 6.169, 16.503], [0.293, 7.886, 21.208], [0.443, 7.627, 17.223], [3.224, 2.316, 16.257], [4.83, 6.345, 22.641], [1.415, 10.239, 21.371]]}, "structure_after_r2SCAN": {"cell_angstrom": [10.5, 10.5, 32.0], "elements": "O O O Si O O O Si Si Si O O O O Si O O O O O O O O O O Si Si O O O Si Si O Si O O Si O O O Si Si Si O Si O O Si O O O O O O O O Si O Si O O Si Si O Si O Si Si O Si O O O Hf O O Hf O O Hf O O O Hf O O Hf Hf Hf O O Hf Hf O O O Hf Hf O O O O O O O Hf O Hf Hf Hf O O O O O O O Hf O O Hf O O Hf O Hf O O O Hf Hf O Hf O O O O O O O O Hf Hf O O O O O O O Ge Tc O Ge O Tc Tc O O O O O O O O O O O O Tc O O O O Tc O Tc", "tags": "100111011010110110000010100110101110001000001010011100100010110000110111221221111112122221112211212222122111121212221111221121111111212112222121111111111111111111111111111111111", "positions_angstrom": [[8.423, 10.236, 12.124], [8.244, 7.063, 5.331], [1.873, 1.411, 7.15], [3.417, 3.844, 12.248], [3.392, 5.447, 12.565], [2.483, 6.324, 10.303], [1.326, 9.439, 7.419], [6.782, 6.158, 10.91], [9.877, 2.74, 9.741], [7.905, 9.722, 8.626], [7.273, 2.213, 12.355], [9.821, 8.393, 6.609], [7.41, 7.557, 11.53], [2.13, 2.995, 12.799], [4.308, 3.884, 6.539], [1.271, 0.788, 11.406], [5.852, 3.151, 10.223], [9.495, 9.501, 8.956], [7.973, 9.884, 5.416], [5.726, 4.216, 5.816], [7.394, 2.097, 5.683], [3.8, 10.243, 7.644], [9.929, 1.975, 12.759], [7.485, 3.846, 7.733], [7.43, 5.958, 9.449], [7.238, 3.66, 6.12], [0.405, 1.994, 6.899], [0.637, 3.065, 10.686], [7.005, 4.849, 11.879], [1.698, 5.361, 7.886], [4.478, 9.217, 12.666], [2.68, 9.256, 8.267], [3.378, 3.81, 10.618], [2.218, 10.019, 11.4], [8.879, 1.66, 10.408], [7.784, 0.582, 7.746], [1.443, 4.853, 6.356], [3.001, 4.612, 5.845], [4.893, 3.292, 12.676], [8.394, 4.509, 5.341], [8.338, 4.94, 8.59], [3.43, 1.327, 7.54], [1.965, 6.646, 8.825], [0.536, 7.417, 8.882], [7.287, 9.202, 11.524], [4.382, 4.26, 8.143], [9.245, 4.206, 9.654], [0.031, 8.687, 8.012], [7.431, 8.528, 7.588], [2.359, 9.53, 9.869], [1.499, 2.341, 16.124], [6.026, 9.514, 12.466], [0.649, 3.451, 6.263], [0.347, 5.81, 5.552], [7.042, 9.666, 9.979], [4.195, 2.248, 6.452], [9.213, 5.822, 5.867], [9.158, 5.789, 7.494], [6.276, 3.37, 11.802], [9.852, 1.128, 6.019], [3.907, 7.961, 11.823], [0.899, 2.224, 12.041], [8.248, 0.815, 6.192], [3.086, 7.684, 8.207], [8.273, 8.459, 6.172], [10.147, 2.132, 8.295], [3.726, 6.449, 11.324], [4.405, 3.315, 9.484], [3.798, 1.894, 9.012], [8.614, 1.367, 11.978], [3.644, 10.459, 12.037], [5.175, 6.166, 10.648], [8.804, 1.162, 24.648], [4.88, 9.999, 25.348], [2.51, 8.544, 19.051], [3.606, 2.856, 26.546], [5.079, 6.32, 25.036], [5.992, 2.261, 18.328], [9.136, 8.1, 24.081], [4.132, 4.449, 22.377], [10.151, 9.174, 14.698], [8.586, 3.887, 24.229], [3.578, 1.74, 20.828], [2.499, 7.882, 26.292], [1.13, 1.561, 21.788], [0.712, 4.532, 24.853], [4.973, 2.786, 25.006], [7.433, 1.12, 26.184], [0.042, 6.529, 24.836], [7.991, 6.455, 21.322], [8.289, 8.91, 19.419], [4.842, 0.845, 21.998], [2.259, 4.535, 26.155], [3.06, 9.837, 26.741], [1.177, 9.545, 23.24], [-0.382, 6.304, 19.688], [-0.359, 2.73, 25.112], [10.069, 8.206, 19.225], [5.679, 8.268, 25.837], [6.528, 6.107, 26.533], [3.466, 4.44, 24.51], [5.994, 4.505, 24.629], [4.991, 7.313, 20.252], [8.393, 9.641, 26.146], [0.805, 8.477, 25.383], [2.862, 8.126, 22.69], [8.397, 3.765, 18.165], [3.595, 7.89, 15.767], [0.872, 5.739, 21.505], [7.654, 7.741, 25.707], [4.163, 1.692, 15.898], [8.802, 2.789, 26.665], [9.556, 10.469, 22.46], [1.128, 2.865, 26.718], [1.23, 6.291, 26.597], [0.783, 0.874, 25.177], [4.534, 9.533, 22.939], [3.519, 6.222, 19.388], [2.163, 9.485, 15.89], [6.68, 0.887, 21.368], [9.891, 9.97, 24.584], [3.533, 7.91, 24.634], [6.83, 7.005, 23.972], [6.096, 7.057, 21.832], [5.817, 0.176, 26.923], [8.197, 10.302, 20.854], [0.387, 5.116, 17.005], [2.102, 4.166, 21.918], [4.5, 9.064, 17.284], [-0.203, 4.434, 18.806], [8.226, 4.621, 22.281], [1.491, 6.738, 23.32], [7.566, 4.433, 26.031], [2.433, 9.761, 21.248], [6.096, 1.058, 24.619], [2.472, 6.962, 21.039], [4.878, 2.671, 22.922], [6.327, 2.872, 26.514], [8.958, 6.166, 26.043], [3.483, 1.06, 24.67], [3.684, 6.148, 26.555], [2.476, 3.126, 19.939], [2.359, 1.256, 26.316], [7.495, 8.753, 22.03], [2.847, 6.658, 17.382], [6.224, 4.942, 21.928], [0.033, 10.227, 20.024], [4.111, 8.937, 14.2], [1.306, 0.662, 14.063], [0.708, 2.744, 19.154], [1.149, 6.613, 16.662], [3.676, 9.744, 18.693], [1.815, 7.14, 15.074], [8.923, 7.63, 22.309], [3.338, 4.298, 15.397], [1.242, 9.524, 14.37], [7.633, 2.177, 18.008], [5.321, 6.754, 15.562], [2.852, 0.663, 18.34], [1.543, 9.004, 12.579], [5.266, 5.586, 18.101], [3.303, 3.36, 18.06], [8.368, 1.193, 19.246], [9.636, 4.151, 21.03], [7.903, 1.468, 16.515], [6.479, 4.194, 16.003], [4.793, 10.054, 19.95], [9.664, 5.965, 22.955], [1.695, 5.09, 19.545], [6.229, 5.711, 16.677], [4.075, 4.565, 20.354], [7.708, 6.408, 17.023], [-0.136, 8.109, 21.41], [0.235, 7.909, 17.394], [3.07, 2.902, 16.338], [4.397, 6.48, 22.886], [0.839, 10.415, 21.619]]}, "run_times": ["melt and quench of 2 cells with the learned potential PET-MAD, 64 runs (177 atoms): 2,318 to 9,558 s each on 4 vCPUs (AMD EPYC, Intel Xeon).", "r²SCAN relaxation, 124 runs (177 atoms): 171 to 2,116 s each on 16 vCPUs (AMD EPYC, Intel Xeon).", "HSE06 single point, 3 runs (177 atoms): 938 to 993 s each on 16 vCPUs (AMD EPYC)."]}